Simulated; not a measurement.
{"material": "P6₃/mcm Y₅Ge₃(10-10) on P4/nmm HfSiS(001)", "family": "joints between two conductors", "design": {"substrate": "HfSiS", "film": "Y5Ge3", "fit": 1}, "method": "One abrupt interface between two stoichiometric slabs in vacuum, at 0 K, with the film strained to the substrate. Indices are on the axes of each space group's standard setting. Each crystal was relaxed beforehand in r²SCAN+rVV10 in VASP. The learned potential PET-MAD ranked its faces and endings, and with D3 chose the arrangement, and but for magnetic metals and some other magnets set the film's thinning and inner displacements and each slab's far face, which DFT holds as they are. r²SCAN+rVV10 in our DFT code (PAW, 480 eV, dipole correction) relaxed up to 6 Å on each side of the interface, and the same atoms of each slab alone, for up to three pairs of endings. The values are those of the pair with the highest work of separation less the cost of its two cuts, which is the potential's less what the bare slabs gain in DFT.", "check_against_measurements": {"summary": "The works were compared with published values for 30 pairs. The 6 pairs of solid elements, whose values rest on estimated surface energies, were 0.27 J/m² off (root mean square), but the 24 of a metal on a carbide, nitride or boride, mostly measured as liquid drops and then raised by 28% (the median by which the solid metals' calculated surface energies exceed their liquids' measured surface tensions), were 1.3 J/m² too high on average, and their differences hardly beat predicting none (1.15 against 1.26 J/m²). The work functions of 41 faces, nearly all of elements, were 0.31 eV off, and 0.11 eV too low on average. Works between other compounds, and the distance, are unchecked. About a fifth of the library was added after this comparison: most of its magnets, ordered alloys and semimetals, every crystal of over 24 atoms, and those with Pr, Nd or a noble gas.", "properties": {"work of separation": {"bar": "missed, with an error in a change of 1.18 J/m², against a bar of 0.45 and 1.44 for predicting no change", "least_change_taken_as_resolved": "1.45 J/m²"}, "contact potential": {"bar": "missed, with an error in a change of 0.41 eV, against a bar of 0.30 and 0.82 for predicting no change", "least_change_taken_as_resolved": "0.45 eV"}}}, "warnings": ["Nothing tests how far the two crystals would react in time, or whether this interface could be grown. Other faces, endings or oxygen contents can give very different values."], "caution": "Some of these results are doubtful; see the notes after them.", "substrate": {"formula": "HfSiS", "space_group": "P4/nmm", "lattice_lengths_A": [3.515, 3.515, 7.999], "face": "(001)", "cells_in_the_ending": 1, "outer_planes_before_relaxing": "S, Hf at 0.9 Å", "on_the_relaxed_bare_face": "each element's outermost atom lies at a depth of 0.0 Å for S, 1.0 Å for Hf and 3.1 Å for Si", "bare_work_function_eV": 4.73}, "film": {"formula": "Y5Ge3", "space_group": "P6_3/mcm", "lattice_lengths_A": [8.473, 8.473, 6.415], "face": "(10-10)", "cells_in_the_ending": 1, "outer_planes_before_relaxing": "Y₂, Y₂ at 0.7 Å, Ge₂ at 1.1 Å, Ge₂ at 2.7 Å", "on_the_relaxed_bare_face": "each element's outermost atom lies at a depth of 0.0 Å for Y and 0.7 Å for Ge", "note": "The lattice lengths are the unstrained crystal's, and the bare levels the strained film's.", "bare_work_function_eV": 3.07}, "fit": "2 cells of Y₅Ge₃(10-10) on 9 of HfSiS(001), with [1-21-3] along [100], in 111.2 Å² and 172 atoms; the film is strained by +4.9% and −2.5% in the plane and −0.6% along its normal", "values": {"work_of_separation_J_per_m2": 1.62, "shortest_distance_across_A": 2.67, "contact_potential_eV": -1.65}, "standard_errors": {}, "definitions": {"work_of_separation_J_per_m2": "The energy to part the interface into two relaxed slabs, with the film still strained.", "shortest_distance_across_A": "The shortest distance between an atom of the substrate and one of the film.", "contact_potential_eV": "The film's work function less the substrate's, on the bare faces that join."}, "search": ["the learned potential PET-MAD, with D3's dispersion, relaxed 30 placings of 3 pairs of endings, and has a work of separation of 1.69 J/m² for this one", "HfSiS ends, before relaxing and in one cell of its face, in S, Hf at 0.9 Å", "Y₅Ge₃ ends, before relaxing and in one cell of its face, in Y₂, Y₂ at 0.7 Å, Ge₂ at 1.1 Å, Ge₂ at 2.7 Å"], "other_endings": ["in the same DFT with Y₅Ge₃ ending in Ge₂, Y₂ at 0.4 Å, Y₂ at 1.1 Å, Y₂Ge₂ at 2.9 Å, which ranks 0.39 J/m² behind: contact potential −0.44 eV and work of separation 1.20 J/m², with a bare work function of 4.29 eV for Y₅Ge₃ and Y–S nearest across (its joined cell's furthest atom, of Ge, moved 0.53 Å)", "in the same DFT with Y₅Ge₃ ending in Y₂Ge₂, Y₂ at 1.8 Å, Y₂ at 2.4 Å, Ge₂ at 2.9 Å, which ranks 0.64 J/m² behind: contact potential −1.75 eV and work of separation 0.99 J/m², with a bare work function of 2.98 eV for Y₅Ge₃ and Y–S nearest across (its joined cell's furthest atom, of Y, moved 0.65 Å)"], "bonding": "shortest distance across 2.67 Å (Y–S, the film's atom first); contacts within 1.17 times their covalent radii and 0.7 Å of both atoms' shortest: Y–S 17.1 per nm² at 2.67–3.40 Å, Y–Hf 1.8 per nm² at 3.20–3.22 Å", "structure": {"cell_A": [[-10.544, 0.0, 0.0], [-3.515, -10.544, 0.0], [0.0, 0.0, 43.2]], "symbols": "S Hf Si Si Hf S S Hf Si Si Hf S S Hf Si Si Hf S S Hf Si Si Hf S S Hf Si Si Hf S S Hf Si Si Hf S S Hf Si Si Hf S S Hf Si Si Hf S S Hf Si Si Hf S S Hf Si Si Hf S S Hf Si Si Hf S S Hf Si Si Hf S S Hf Si Si Hf S S Hf Si Si Hf S S Hf Si Si Hf S S Hf Si Si Hf S S Hf Si Si Hf S S Hf Si Si Hf S Y Y Ge Ge Y Y Y Y Ge Ge Ge Ge Y Y Y Y Y Y Ge Ge Y Y Y Y Ge Ge Ge Ge Y Y Y Y Y Y Ge Ge Y Y Y Y Ge Ge Ge Ge Y Y Y Y Y Y Ge Ge Y Y Y Y Ge Ge Ge Ge Y Y Y Y", "substrate_atoms": 108, "positions_from_the_learned_potential_A": [[-8.79, -7.03, 7.1], [-10.54, -5.27, 8.08], [-10.55, -7.03, 10.19], [-8.79, -5.27, 10.19], [-8.79, -7.03, 12.31], [-10.54, -5.27, 13.2], [-8.79, -7.03, 15.14], [-10.54, -5.27, 16.02], [-10.55, -7.03, 18.18], [-8.79, -5.27, 18.17], [-8.78, -7.04, 20.28], [-10.57, -5.17, 21.27], [-8.79, -3.51, 7.1], [-10.54, -1.76, 8.08], [-10.55, -3.51, 10.19], [-8.79, -1.76, 10.19], [-8.79, -3.51, 12.31], [-10.54, -1.76, 13.2], [-8.79, -3.51, 15.14], [-10.54, -1.76, 16.02], [-10.54, -3.51, 18.12], [-8.79, -1.75, 18.15], [-8.8, -3.48, 20.24], [-10.67, -1.73, 21.25], [-5.27, -7.03, 7.1], [-7.03, -5.27, 8.08], [-7.03, -7.03, 10.19], [-5.27, -5.27, 10.19], [-5.27, -7.03, 12.31], [-7.03, -5.27, 13.2], [-5.27, -7.03, 15.14], [-7.03, -5.27, 16.02], [-7.02, -7.03, 18.18], [-5.27, -5.28, 18.19], [-5.28, -7.03, 20.32], [-7.0, -5.2, 21.34], [-5.27, -3.51, 7.1], [-7.03, -1.76, 8.08], [-7.03, -3.51, 10.19], [-5.27, -1.76, 10.19], [-5.27, -3.51, 12.31], [-7.03, -1.76, 13.2], [-5.27, -3.51, 15.14], [-7.03, -1.76, 16.02], [-7.03, -3.52, 18.15], [-5.27, -1.76, 18.14], [-5.26, -3.48, 20.26], [-7.03, -1.76, 21.24], [-8.79, -10.54, 7.1], [-10.54, -8.79, 8.08], [-10.55, -10.54, 10.19], [-8.79, -8.79, 10.19], [-5.27, 0.0, 12.31], [-10.54, -8.79, 13.2], [-5.27, 0.0, 15.14], [-10.54, -8.79, 16.02], [-10.55, -10.54, 18.15], [-8.79, -8.79, 18.17], [-5.26, -0.04, 20.23], [-10.57, -8.87, 21.34], [-12.3, -7.03, 7.1], [-3.51, -5.27, 8.08], [-3.52, -7.03, 10.19], [-1.76, -5.27, 10.19], [-12.3, -7.03, 12.31], [-3.51, -5.27, 13.2], [-12.3, -7.03, 15.14], [-3.51, -5.27, 16.02], [-3.52, -7.03, 18.21], [-12.31, -5.29, 18.16], [-12.3, -7.04, 20.32], [-3.51, -5.22, 21.5], [-1.76, -3.51, 7.1], [-3.51, -1.76, 8.08], [-3.52, -3.51, 10.19], [-1.76, -1.76, 10.19], [-1.76, -3.51, 12.31], [-3.51, -1.76, 13.2], [-1.76, -3.51, 15.14], [-3.51, -1.76, 16.02], [-3.52, -3.52, 18.13], [-1.76, -1.76, 18.09], [-1.76, -3.47, 20.15], [-3.41, -1.77, 21.23], [-5.27, -10.54, 7.1], [-7.03, -8.79, 8.08], [-7.03, -10.54, 10.19], [-5.27, -8.79, 10.19], [-1.76, 0.0, 12.31], [-7.03, -8.79, 13.2], [-1.76, 0.0, 15.14], [-7.03, -8.79, 16.02], [-3.52, -0.0, 18.11], [-5.27, -8.77, 18.16], [-1.76, -0.04, 20.14], [-7.0, -8.91, 21.28], [-12.3, -10.54, 7.1], [-3.51, -8.79, 8.08], [-3.52, -10.54, 10.19], [-12.3, -8.79, 10.19], [-8.79, 0.0, 12.31], [-3.51, -8.79, 13.2], [-8.79, 0.0, 15.14], [-3.51, -8.79, 16.02], [-14.05, -10.54, 18.13], [-12.31, -8.78, 18.19], [-8.8, -0.03, 20.26], [-3.53, -8.85, 21.5], [-11.86, -7.31, 36.1], [-9.25, -1.58, 36.1], [-3.56, -9.02, 35.87], [-10.52, -10.42, 35.87], [-5.26, -10.4, 34.19], [-8.81, -9.04, 34.19], [-12.31, -9.72, 33.58], [-3.52, -7.08, 33.48], [-10.1, -2.1, 33.32], [-11.0, -6.78, 33.32], [-4.01, -9.44, 31.57], [-10.06, -9.99, 31.57], [-1.77, -1.81, 31.14], [-7.04, -9.71, 31.14], [-8.77, -1.13, 30.52], [-12.33, -7.76, 30.52], [-4.35, -9.67, 28.73], [-9.72, -9.76, 28.73], [-10.48, -6.33, 28.73], [-10.63, -2.55, 28.73], [-12.35, -7.79, 26.94], [-8.78, -1.09, 26.94], [-8.81, -7.09, 26.37], [-10.56, -4.44, 26.35], [-10.08, -9.99, 25.85], [-3.96, -9.45, 25.82], [-11.09, -6.74, 24.43], [-10.02, -2.16, 24.43], [-12.21, -9.54, 23.74], [-3.54, -7.08, 23.83], [-8.75, -8.87, 23.37], [-5.37, -10.45, 23.28], [-4.83, -2.03, 36.1], [-5.74, -6.85, 36.1], [-7.07, -3.75, 35.87], [-3.49, -5.14, 35.87], [-8.78, -5.12, 34.19], [-1.78, -3.77, 34.19], [-5.28, -4.44, 33.58], [-7.04, -1.81, 33.48], [-6.58, -7.38, 33.32], [-3.97, -1.51, 33.32], [-7.52, -4.16, 31.57], [-3.03, -4.72, 31.57], [-8.8, -7.08, 31.14], [-10.55, -4.44, 31.14], [-5.26, -6.4, 30.52], [-5.3, -2.48, 30.52], [-7.87, -4.39, 28.73], [-2.69, -4.49, 28.73], [-3.45, -1.05, 28.73], [-7.11, -7.83, 28.73], [-5.31, -2.51, 26.95], [-5.24, -6.36, 26.95], [-1.78, -1.82, 26.3], [-7.01, -9.7, 26.33], [-3.07, -4.72, 25.83], [-7.49, -4.18, 25.86], [-4.07, -1.46, 24.43], [-6.5, -7.37, 24.44], [-5.34, -4.56, 23.74], [-7.06, -1.8, 23.91], [-1.62, -3.82, 23.31], [-8.82, -5.25, 23.38]], "relaxed_positions_A": [[-8.79, -7.03, 7.1], [-10.54, -5.27, 8.08], [-10.55, -7.03, 10.19], [-8.79, -5.27, 10.19], [-8.79, -7.03, 12.31], [-10.54, -5.27, 13.2], [-8.79, -7.03, 15.14], [-10.54, -5.27, 16.02], [-10.55, -7.03, 18.2], [-8.78, -5.27, 18.19], [-8.79, -7.03, 20.3], [-10.55, -5.17, 21.31], [-8.79, -3.51, 7.1], [-10.54, -1.76, 8.08], [-10.55, -3.51, 10.19], [-8.79, -1.76, 10.19], [-8.79, -3.51, 12.31], [-10.54, -1.76, 13.2], [-8.79, -3.51, 15.14], [-10.54, -1.76, 16.02], [-10.54, -3.51, 18.14], [-8.79, -1.76, 18.15], [-8.8, -3.46, 20.26], [-10.66, -1.74, 21.28], [-5.27, -7.03, 7.1], [-7.03, -5.27, 8.08], [-7.03, -7.03, 10.19], [-5.27, -5.27, 10.19], [-5.27, -7.03, 12.31], [-7.03, -5.27, 13.2], [-5.27, -7.03, 15.14], [-7.03, -5.27, 16.02], [-7.03, -7.03, 18.2], [-5.27, -5.28, 18.21], [-5.29, -7.02, 20.34], [-7.01, -5.19, 21.4], [-5.27, -3.51, 7.1], [-7.03, -1.76, 8.08], [-7.03, -3.51, 10.19], [-5.27, -1.76, 10.19], [-5.27, -3.51, 12.31], [-7.03, -1.76, 13.2], [-5.27, -3.51, 15.14], [-7.03, -1.76, 16.02], [-7.03, -3.52, 18.17], [-5.27, -1.76, 18.15], [-5.26, -3.47, 20.28], [-7.03, -1.75, 21.27], [-8.79, -10.54, 7.1], [-10.54, -8.79, 8.08], [-10.55, -10.54, 10.19], [-8.79, -8.79, 10.19], [-5.27, 0.0, 12.31], [-10.54, -8.79, 13.2], [-5.27, 0.0, 15.14], [-10.54, -8.79, 16.02], [-10.55, -10.54, 18.17], [-8.79, -8.79, 18.19], [-5.26, -0.05, 20.25], [-10.57, -8.87, 21.39], [-12.3, -7.03, 7.1], [-3.51, -5.27, 8.08], [-3.52, -7.03, 10.19], [-1.76, -5.27, 10.19], [-12.3, -7.03, 12.31], [-3.51, -5.27, 13.2], [-12.3, -7.03, 15.14], [-3.51, -5.27, 16.02], [-3.51, -7.03, 18.24], [-12.31, -5.29, 18.18], [-12.29, -7.04, 20.33], [-3.51, -5.23, 21.55], [-1.76, -3.51, 7.1], [-3.51, -1.76, 8.08], [-3.52, -3.51, 10.19], [-1.76, -1.76, 10.19], [-1.76, -3.51, 12.31], [-3.51, -1.76, 13.2], [-1.76, -3.51, 15.14], [-3.51, -1.76, 16.02], [-3.52, -3.53, 18.16], [-1.76, -1.76, 18.11], [-1.75, -3.46, 20.17], [-3.41, -1.76, 21.27], [-5.27, -10.54, 7.1], [-7.03, -8.79, 8.08], [-7.03, -10.54, 10.19], [-5.27, -8.79, 10.19], [-1.76, 0.0, 12.31], [-7.03, -8.79, 13.2], [-1.76, 0.0, 15.14], [-7.03, -8.79, 16.02], [-3.53, -0.0, 18.13], [-5.27, -8.77, 18.18], [-1.77, -0.05, 20.16], [-7.02, -8.89, 21.3], [-12.3, -10.54, 7.1], [-3.51, -8.79, 8.08], [-3.52, -10.54, 10.19], [-12.3, -8.79, 10.19], [-8.79, 0.0, 12.31], [-3.51, -8.79, 13.2], [-8.79, 0.0, 15.14], [-3.51, -8.79, 16.02], [-14.05, -10.53, 18.15], [-12.3, -8.78, 18.2], [-8.8, -0.04, 20.27], [-3.53, -8.85, 21.55], [-11.85, -7.3, 36.17], [-9.24, -1.57, 36.16], [-3.55, -9.01, 35.94], [-10.51, -10.41, 35.94], [-5.25, -10.39, 34.26], [-8.79, -9.04, 34.26], [-12.3, -9.71, 33.64], [-3.51, -7.07, 33.55], [-10.08, -2.1, 33.39], [-10.99, -6.77, 33.38], [-4.0, -9.43, 31.64], [-10.05, -9.99, 31.64], [-1.76, -1.8, 31.2], [-7.03, -9.71, 31.21], [-8.76, -1.13, 30.58], [-12.32, -7.75, 30.59], [-4.34, -9.66, 28.8], [-9.71, -9.76, 28.8], [-10.47, -6.32, 28.8], [-10.62, -2.55, 28.8], [-12.34, -7.76, 27.0], [-8.77, -1.08, 26.99], [-8.79, -7.08, 26.38], [-10.55, -4.43, 26.41], [-10.07, -9.97, 25.92], [-3.95, -9.44, 25.89], [-11.08, -6.72, 24.48], [-10.01, -2.14, 24.47], [-12.18, -9.49, 23.78], [-3.53, -7.07, 23.86], [-8.73, -8.9, 23.43], [-5.33, -10.43, 23.35], [-4.82, -2.03, 36.17], [-5.73, -6.84, 36.16], [-7.06, -3.74, 35.94], [-3.48, -5.14, 35.94], [-8.76, -5.12, 34.26], [-1.76, -3.76, 34.26], [-5.27, -4.44, 33.64], [-7.02, -1.8, 33.55], [-6.57, -7.37, 33.39], [-3.96, -1.5, 33.38], [-7.51, -4.16, 31.64], [-3.02, -4.71, 31.64], [-8.79, -7.07, 31.2], [-10.54, -4.44, 31.21], [-5.24, -6.4, 30.58], [-5.29, -2.48, 30.59], [-7.85, -4.39, 28.8], [-2.68, -4.48, 28.8], [-3.44, -1.05, 28.8], [-7.1, -7.82, 28.8], [-5.29, -2.51, 27.0], [-5.23, -6.37, 27.0], [-1.76, -1.81, 26.35], [-7.0, -9.71, 26.39], [-3.06, -4.71, 25.9], [-7.49, -4.17, 25.92], [-4.04, -1.47, 24.47], [-6.5, -7.4, 24.48], [-5.37, -4.61, 23.78], [-7.03, -1.79, 23.94], [-1.66, -3.78, 23.37], [-8.83, -5.22, 23.44]], "largest_force_eV_per_A": 0.018}, "notes_on_the_results": {"warnings": ["HfSiS has few states at its Fermi level, which its faces, strain or doping can therefore move, and it's calculated without spin–orbit coupling."]}, "run_times": ["structure search with the learned potential PET-MAD and D3 (172 atoms): 262 s on 16 vCPUs (AMD EPYC).", "r²SCAN+rVV10 relaxation of a slab in our DFT code, 7 runs (64 to 172 atoms): 52 to 761 s each on 16 vCPUs (AMD EPYC, Intel Xeon).", "r²SCAN+rVV10 single point of a slab in our DFT code, 3 runs (172 atoms): 380 to 710 s each on 60 vCPUs (Intel Xeon).", "r²SCAN+rVV10 single point of a slab in our DFT code, 4 runs (64 to 108 atoms): 96 to 170 s each on 16 vCPUs (AMD EPYC)."]}